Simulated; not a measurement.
{"formula": "Ag2CrO2", "space_group": "P-3m1", "property": "phonon-limited electrical resistivity", "method": {"name": "An attempt at harmonic phonons and their coupling to each spin's electrons by linear response in PBEsol, without spin–orbit coupling, and then at the Boltzmann equation with the spins held as they came out, whose result our own script scales to the converged plasma energies", "program": "dft"}, "notes": ["Magnons and disorder of the spins are left out. They add to the resistivity and mix the two spins' currents, the more so the nearer the ordering temperature is, which isn't calculated here.", "These numbers are for spins that are held in order, which can itself make directions differ. If the real crystal orders only below 300 K, or not at all, then at 300 K its current isn't polarised, and any disordered moments may scatter more than the phonons do.", "It's in PBEsol since we don't run r²SCAN's linear response on magnets.", "The remaining notes are on the crystal's structure and ground state.", "Without a U, r²SCAN can turn an insulating oxide or halide with moments into a metal.", "r²SCAN can give a metal moments that are too large, or that the real one lacks, and can choose the wrong order."], "caution": "Some of these results are doubtful; see the notes after them.", "values": {"resistivity_300K_microohm_cm": null}, "structure": {"cell": {"a": 2.942, "c": 8.687}, "sites": [["Ag", "2d", "1/3", "2/3", 0.3699], ["Cr", "1a", 0, 0, 0], ["O", "2d", "1/3", "2/3", 0.1143]], "relaxed_in": "r²SCAN", "starting_structure": "a calculated one from the Materials Cloud three-dimensional crystals database, as copied in the data set Massive Atomic Diversity"}, "ground_state": {"method": "r²SCAN", "program": "dft", "energy_above_hull_meV_per_atom": 8, "magnetic_order": "ferromagnetic"}, "notes_on_the_results": {"notes": ["No value is given. Its Fermi surface has features that are too fine for the mesh. There were 3 runs, in which the phonons' mesh, the k-points and the Fermi surface's mesh stood for supercells of the following widths. At 13, 40 and 80 Å, the Fermi surface wasn't well resolved. At 13, 40 and 106 Å, the same happened. At 13, 40 and 160 Å, the same happened. No larger mesh was tried, by our limits on a calculation's memory and time.", "The run's numbers follow all the same. They may be far off.", "The DFT code relaxed the crystal again in PBEsol, starting from the ground state's magnetic order, where its volume is 2.4% smaller. The moments within its atoms' spheres are 7% below the ground state's, and its net moment is 2.63 μB per formula unit, against the ground state's 2.75. Linear response gave its harmonic phonons and their coupling to each spin's electrons, on a mesh that stands for a supercell 13 Å wide.", "With the spins held as they came out, the Boltzmann equation gives a perfect crystal 5.87 μΩ cm from phonons at 300 K, as the inverse of its mean conductivity. It is 3.95 in the plane of a and b, and 183 along c. The mean free path, weighted by the current, is 70.7 nm.", "Carriers, in PBEsol: those of the majority spin have a plasma energy of 2.62 eV and 0.74 states per eV per atom, with λ = 3.03 and λ_tr = 2.01. Those of the minority have a plasma energy of 3.20 eV and 0.030 states per eV per atom, with λ = 0.072 and λ_tr = 0.055. λ_tr counts each collision by how much it turns the current.", "By Ziman's formula, each spin's conductivity goes as its plasma energy squared over λ_tr. If only phonons scatter, and no collision flips a spin, the current's spin polarisation is then −96% in the mean over directions, and runs from −97% to +55% with the direction.", "By Drude's formula, the resistivity is scaled from the plasma energies on the Fermi surface's mesh to the converged ones. On half as many points along each axis of that mesh, it differs by up to 1%. For any spin that carries much of the current, the full mesh's density of states is within 3% of the converged one. These numbers are from the run at 13, 40 and 160 Å. At q = (0, 0, 0.5) and q = (0.5, 0, 0.5) in the reciprocal axes of the cell that is given, where a distortion would double the primitive cell, the phonons are merely interpolated, so an instability there could be missed."], "on_the_method": {"known_error": "It leaves out magnons and disorder of the spins, and in our tests it gave 0.24 to 0.79 times the measured resistivities of seven magnets that are ordered at 300 K, and Fe's current a polarisation of 21%, against 77% measured in a film (arXiv:2412.20531). Those runs had passed the checks that this one failed."}}, "run_times": {"this_property": ["PBEsol single point, 2 runs (5 atoms, spin-polarised): 5 s (144 k-points) and 14 s (1,734 k-points) on 4 vCPUs (AMD EPYC).", "PBEsol relaxation (5 atoms, 845 k-points, spin-polarised, 6 steps): 12 s on 4 vCPUs (AMD EPYC).", "PBEsol DFPT electron–phonon coupling with its ground state and Boltzmann resistivity, 3 runs (5 atoms, 972 k-points, 36-point q-mesh, spin-polarised): from 13 min (18,432-point fine k- and q-mesh) to 45 min (62,208-point fine k- and q-mesh) on 60 vCPUs (Intel Xeon), summing to 72 min.", "Together these used 72 vCPU-hours."]}}